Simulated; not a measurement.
{"formula": "BaTiO3", "space_group": "R3m", "property": "refractive index and optical absorption", "method": {"name": "r²SCAN by independent particles, moved to HSE06's gap, without excitons, local fields, phonons or spin–orbit coupling", "program": "dft", "known_error": "In our tests on 54 crystals with direct gaps over 1.2 eV, it missed the refractive index measured below the gap by 3% on average, while Abbe numbers were about a quarter too high, and absorption near the edge was often only half the measured."}, "notes": ["The onsets share the error of HSE06's gap. In our tests on 25 oxides of early transition metals to which it gave 2 to 4 eV, HSE06 missed the measured gap, mostly an edge of absorption, by 0.4 eV on average, and was usually too wide.", "Coordinates of k are in the reciprocal axes of the conventional cell.", "The remaining notes are on the crystal's structure and ground state.", "The gap in r²SCAN is typically 20 to 30% too narrow, by our tests."], "values": {"refractive_index_at_long_wavelengths": 2.21, "electronic_permittivity": 4.87, "refractive_index_at_589_nm": 2.28, "refractive_index_at_589_nm_by_polarisation": {"across c": 2.31, "along c": 2.22}, "birefringence_at_long_wavelengths": 0.074, "birefringence_at_589_nm": 0.085, "abbe_number": 23, "onset_of_direct_absorption_at_1_per_μm_eV": 4.33, "onset_above_band_gap_eV": 0.37, "onset_of_direct_absorption_at_10_per_μm_eV": 4.52, "direct_absorption_at_589_nm_per_μm": 0, "efficiency_of_an_ideal_solar_cell_0.5_μm_thick_by_direct_absorption_percent": 0.0}, "measured": ["Measured on BaTiO3 (P4mm): electronic permittivity 5.8 (square of refractive index).", "Measured on BaTiO3 (P4mm): electronic permittivity 5.8 (from n squared).", "Measured on BaTiO3 (tetragonal perovskite, P4mm): electronic permittivity 5.3 (single crystal, ellipsometry).", "Measured on BaTiO3 (P4mm): refractive index 2.39 (single crystal, wavelength not explicitly stated).", "Measured on BaTiO3 (P4mm): refractive index 2.42 (at 600 nm, in the basal plane).", "Measured on BaTiO3 (phase not stated): refractive index 2.4 (single crystal, at 550 nm, along c, tetragonal 4mm).", "Measured on BaTiO3 (P4mm): refractive index 2.4 (average index).", "Measured on BaTiO3 (phase not stated): refractive index 2.437 (single crystal, at 633 nm, in the basal plane, ferroelectric 4mm phase).", "Measured on BaTiO3 (P4mm): refractive index 2.4 (at 500 nm, along c).", "Measured on BaTiO3 (P4mm): refractive index 2.368 (at 589.3 nm, 298 K, constant from 20 to 105 C).", "Measured on BaTiO3 (P4mm): refractive index 2.49 (at 514 nm, in the basal plane).", "Measured on BaTiO3 (P4mm): size of the birefringence 0.097 (single crystal, at 450 nm).", "Measured on BaTiO3 (tetragonal, P4mm): size of the birefringence 0.072 (single crystal, at 546.1 nm).", "Measured on BaTiO3 (phase not stated): size of the birefringence 0.056 (single crystal, at 546 nm, flux-grown, ferroelectric phase)."], "structure": {"cell": {"a": 5.68, "c": 6.994}, "sites": [["Ba", "3a", 0, 0, 0], ["Ti", "3a", 0, 0, 0.4866], ["O", "9b", 0.1635, 0.8365, 0.3496]], "relaxed_in": "r²SCAN", "starting_structure": "a measured one from the Crystallography Open Database"}, "ground_state": {"method": "r²SCAN", "program": "dft", "energy_above_hull_meV_per_atom": 0, "magnetic_order": "none"}, "notes_on_the_results": {"notes": ["Every transition is moved up by 1.09 eV, which makes the least direct gap 4.33 eV, as in HSE06. The band gap in HSE06 is 3.96 eV, and without phonons nothing is absorbed between the two.", "The transition across r²SCAN's least direct gap, at a point near k = (0.07, 0.04, 0.01), is weak: its Kane energy 2|p|²/m is 0.29 eV, as a mean over polarisations (0.39 across c and 0.07 along c). The first transition at that point whose mean Kane energy is 1 eV or more lies 0.83 eV higher.", "The polarisations' onsets lie close together: their spread, from where one reaches 1 per μm to where all do, is 0.01 eV.", "Up to 11 eV, the mean ε₂, smoothed, has peaks of 9.7 at 5.8 eV, 3.7 at 6.8 eV and 4.6 at 8.5 eV."]}, "run_times": {"this_property": ["HSE06 single point with band energies (5 atoms, 128 k-points, bands at 2 k-points): 12 s on 16 vCPUs (Intel Xeon).", "r²SCAN single point with independent-particle optics, 2 runs (5 atoms, 256 k-points): 4 s (1 k-point for the optics, 19 empty bands) and 3.6 min (26 empty bands) on 4 vCPUs (AMD EPYC).", "Together these used 18 vCPU-minutes."]}}